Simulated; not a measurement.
{"formula": "Ni2TiSn", "space_group": "P6_3/mmc", "property": "orbital make-up of the electronic states", "method": {"name": "r²SCAN, with Löwdin's projections of the states", "program": "our DFT code", "known_error": "In our tests on 61 crystals, our DFT code and VASP agreed within 0.05 eV on a centre and 1 point on a share nine times in ten, but another choice of orbitals often changes a share by 10 to 60% of itself, and typically moves a centre by 0.1 eV, or by 0.3 for an early metal's d and 0.7 for a metal's p."}, "notes": ["Our DFT code projects the states on free atoms' orbitals, made orthogonal by Löwdin's method, and our own script averages over energy, so counts and shares are approximate.", "A shell's centre is the mean energy of the middle 80% of its filled states, over all its element's atoms, and its marks are the means around their 10% and 90% points. Its count includes its share of the bonds, so a formally empty shell has one too.", "Energies are from the Fermi level, and states are counted down to −12 eV, or −17 for Ti 3d, Sn 5s and Sn 5p. A shell may have gaps between its marks, so its centre is a mean and needn't be a level. Weight in a distant band can pull a mark far out, and the centre too.", "Densities of states are of both spins, and are converged to about 5%, except beside narrow peaks and in dips. Those at the Fermi level are averaged over about 0.1 eV, so beside a steep edge they take in its tail.", "The rest of the states lies in shells that aren't named, such as most elements' outer s, or in no orbital, as between the atoms. Most metals' empty p shells aren't projected on, so their neighbours' counts and shares take in part of that weight.", "These states are calculated without spin–orbit coupling, which would split Sn 5p."], "caution": "The crystal's structure or ground state is in some doubt; see the notes after the results.", "structure": {"cell": {"a": 4.185, "c": 7.67}, "sites": [["Ni", "4f", "1/3", "2/3", 0.5894], ["Ti", "2c", "1/3", "2/3", 0.25], ["Sn", "2a", 0, 0, 0]], "relaxed_in": "r²SCAN", "starting_structure": "a calculated one from the Alexandria database"}, "values": {"filled_shells": {"Ni 3d": {"electrons_per_atom": 8.9, "centre_eV": -2.22, "lower_mark_eV": -3.6, "upper_mark_eV": -1.1}, "Ti 3d": {"electrons_per_atom": 2.9, "centre_eV": -2.05, "lower_mark_eV": -4.8, "upper_mark_eV": -0.4}, "Sn 5s": {"electrons_per_atom": 1.4, "centre_eV": -8.62, "lower_mark_eV": -10.1, "upper_mark_eV": -4.1}, "Sn 5p": {"electrons_per_atom": 3.2, "centre_eV": -3.85, "lower_mark_eV": -6.1, "upper_mark_eV": -0.9}}, "states_at_the_fermi_level_per_eV_per_atom": 0.79, "mean_states_per_eV_per_atom_in_ranges_from_the_fermi_level": {"−1.5 to 0 eV": 1.06, "−0.3 to 0 eV": 0.49, "0 to 0.3 eV": 0.69, "0 to 1.5 eV": 0.9}, "shares_at_the_fermi_level_percent": {"Ni 3d": 44, "Ti 3d": 40, "Sn 5p": 11, "the rest": 4}, "states_at_the_fermi_level_per_eV_per_atom_of_its_element": {"Ni 3d": 0.7, "Ti 3d": 1.28, "Sn 5s": 0.011, "Sn 5p": 0.36}}, "ground_state": {"method": "r²SCAN", "program": "our DFT code", "energy_above_hull_meV_per_atom": 96, "magnetic_order": "none"}, "notes_on_the_results": {"notes": ["Within 1.5 eV of the Fermi level the density of states, per eV and atom and averaged over about 0.1 eV, is highest (2.20) at +1.25 eV. Within 1.5 eV of the Fermi level it is lowest (0.30) at +0.90 eV.", "The remaining notes are on the crystal's structure and ground state.", "Another structure of this formula, a measured one (COD 1538588) in space group Fm-3m, lies 40 meV per atom below the crystal."]}, "run_times": {"this_property": ["Our DFT code, r²SCAN single point with density of states (8 atoms, 500 k-points, 2,916-point k-mesh for the density of states): 73 s on 4 vCPUs (Intel Xeon)."]}}